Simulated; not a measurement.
{"material": "Nb₃Sn on Si(110)", "family": "metallic compounds on silicon and germanium", "design": {"semiconductor": "Si", "face": "(110)", "contact": "Nb3Sn"}, "name": "Nb₃Sn on Si(110)", "semiconductor": "Si", "semiconductor_face": "(110)", "contact": "Nb3Sn", "contact_structure": "relaxed from COD 1523423", "contact_space_group": "Pm-3n", "spin": "none, so any magnetic order is left out", "terminating_element": null, "segregated_element": null, "method": "Periodic cells of alternating semiconductor and contact, each with two interfaces and its own orientation of the contact, which takes the strain. The learned potential PET-MAD chose each cell's endings and arrangement. Our DFT code then relaxed all but the semiconductor's middle in r²SCAN (PAW, 480 eV). A barrier joins r²SCAN's Fermi level to the bulk's HSE06 band edges through the electrostatic potential in that middle, with spin–orbit coupling in the valence edge. It and the interface energy are means of the cell's two interfaces. The interface energy is against the bulk semiconductor and the strained contact, whose strain energy is the learned potential's, at the chemical potentials given, and against the pure element for any added atoms. A relaxation has settled once its forces are under 0.12 eV/Å and the next step promises under 0.03 eV, or once they are under 0.35 eV/Å and two steps have gained under 0.03 eV.", "check_against_measurements": {"summary": "This method failed its comparison with measurements on such contacts. Against published barriers of 12 compound contacts on Si and Ge, half of them sputtered nitrides and most with one reading, it was 0.30 eV off (root mean square). The difference between two contacts was 0.36 eV off, which is worse than the 0.26 eV of predicting none, and had the right sign in only 7 of 18 pairs that differ by 0.2 eV or more. Three of the nitrides, including the worst miss, had an amorphous layer at the interface, which the calculation lacks, but it fails without them too. SiGe and interface energies are unchecked. So these values are this method's, and aren't known to be a real contact's.", "properties": {}}, "notes": ["every interface is clean and at 0 K; the search lets the outer 3 to 4 Å of each crystal mix, which for a reactive metal can take up most or all of the contact, as that may be only 11 Å thick", "the search is short and can miss the lowest arrangement, and the barriers have no image lowering or band bending", "the k-mesh is shifted to leave out the zone's centre, so states at a band's very edge aren't sampled; a negative barrier means that the Fermi level lies in the band, and its size is rough", "VASP supplied the band edges' small steps from the k-mesh to the true extrema, and the spin–orbit shift"], "caution": "Some of these results are doubtful; see the notes after them.", "electron_barrier_eV": 0.25, "hole_barrier_eV": 0.87, "hse06_band_gap_eV": 1.12, "interface_energy_J_per_m2": 0.16, "values_are": "means over the cells", "cells_without_a_result": 0, "barrier_standard_error_eV": 0.1, "barrier_standard_error_is": "from the 0.14 eV by which such a contact's cells usually scatter", "chemical_potentials_against_the_elements_eV": {"Si": 0.0, "Nb": -0.17, "Sn": -0.51}, "cells": [{"contact_face": "(110)", "contact_strains_percent": [2.5, 2.5], "area_angstrom2": 41.8, "formula": "Nb26Si51Sn6", "electron_barrier_eV": 0.24, "hole_barrier_eV": 0.88, "interface_energy_J_per_m2": -0.07, "depth_of_the_deepest_atom_whose_bonding_differs_from_the_bulks_angstrom": 3.7, "k_mesh": [6, 4, 1], "largest_force_eV_per_angstrom": 0.076, "relaxation_settled": true, "thickest_mixed_layer_angstrom": 2.1, "contact_atoms": 32, "contact_atoms_over_3.6_angstrom_from_the_semiconductors": 17, "structure_from_the_learned_potential": {"lattice_angstrom": [[0.0, 5.44, 0.0], [-7.693, 0.0, 0.0], [2.833, -2.183, 37.428]], "species": ["Sn", "Sn", "Nb", "Nb", "Nb", "Nb", "Si", "Si", "Nb", "Si", "Si", "Nb", "Nb", "Si", "Si", "Si", "Si", "Si", "Si", "Si", "Si", "Si", "Si", "Si", "Si", "Si", "Si", "Si", "Si", "Si", "Si", "Si", "Si", "Si", "Si", "Si", "Si", "Si", "Si", "Si", "Si", "Si", "Si", "Si", "Si", "Si", "Si", "Si", "Si", "Si", "Si", "Si", "Si", "Si", "Si", "Nb", "Si", "Si", "Si", "Si", "Si", "Nb", "Nb", "Nb", "Nb", "Nb", "Nb", "Sn", "Sn", "Nb", "Nb", "Nb", "Nb", "Nb", "Nb", "Sn", "Sn", "Nb", "Nb", "Nb", "Nb", "Nb", "Nb"], "cartesian_positions_angstrom": [[-0.38, 3.918, -14.83], [-4.255, 1.165, -14.684], [-7.064, 1.201, -13.933], [-5.333, 3.906, -13.5], [-2.216, 2.518, -13.023], [-2.23, -0.181, -12.974], [-7.34, 5.165, -11.923], [-7.362, 2.675, -11.901], [-5.002, 1.196, -11.752], [-3.837, 3.698, -11.401], [-2.335, 1.275, -10.819], [-1.401, 4.045, -10.266], [-6.032, 3.97, -10.025], [-3.832, -0.132, -9.654], [-6.286, 1.254, -9.482], [-0.85, 0.92, -9.021], [-1.808, 2.639, -7.694], [-3.802, 4.004, -7.711], [-5.765, 2.684, -7.658], [-0.008, 4.161, -7.828], [-5.772, 1.338, -5.754], [-1.912, 1.352, -5.736], [-3.832, -0.018, -5.798], [0.0, -0.016, -5.813], [-3.846, 4.08, -3.846], [0.0, 4.08, -3.846], [-1.923, 2.72, -3.846], [-5.77, 2.72, -3.846], [-1.923, 1.36, -1.923], [-5.77, 1.36, -1.923], [0.0, 0.0, -1.923], [-3.846, 0.0, -1.923], [0.0, 4.08, 0.0], [-3.846, 4.08, 0.0], [-5.77, 2.72, 0.0], [-1.923, 2.72, 0.0], [-5.77, 1.36, 1.923], [-1.923, 1.36, 1.923], [-3.846, 0.0, 1.923], [0.0, 0.0, 1.923], [-3.846, 4.08, 3.846], [0.0, 4.08, 3.846], [-1.923, 2.72, 3.846], [-5.77, 2.72, 3.846], [-1.904, 1.339, 5.751], [-5.795, 1.38, 5.803], [0.012, 0.002, 5.788], [-3.867, 0.027, 5.73], [-3.849, 3.978, 7.514], [-1.869, 2.753, 7.618], [-5.806, 2.712, 7.771], [-7.684, 4.221, 7.795], [-3.791, 5.236, 9.397], [-2.098, 1.408, 9.52], [-5.578, 1.339, 9.742], [-0.116, 2.918, 10.01], [-7.64, 0.164, 10.146], [-2.772, 4.164, 11.185], [-3.772, 1.958, 11.248], [-5.432, 4.425, 12.125], [-1.247, 1.736, 12.128], [-6.186, 1.691, 12.354], [-0.526, 4.409, 12.464], [-3.32, 0.377, 13.357], [-3.378, 3.111, 13.495], [-6.274, 4.405, 14.506], [-0.399, 1.72, 14.503], [-5.245, 1.677, 15.295], [-1.443, 4.441, 15.327], [-2.41, 1.708, 16.237], [-4.283, 4.414, 16.234], [-7.181, 0.353, 17.172], [-7.178, 3.066, 17.168], [-4.274, 1.71, 18.122], [-2.389, 4.427, 18.136], [-1.415, 1.708, 19.019], [-5.25, 4.426, 19.015], [-6.266, 1.707, 19.871], [-0.454, 4.428, 19.918], [-3.32, 0.347, 20.871], [-3.314, 3.08, 20.868], [-0.486, 1.703, 21.832], [-6.284, 4.438, 21.763]]}, "structure_relaxed_in_r2scan": {"lattice_angstrom": [[0.0, 5.44, 0.0], [-7.693, 0.0, 0.0], [2.801, -2.175, 37.433]], "species": ["Sn", "Sn", "Nb", "Nb", "Nb", "Nb", "Si", "Si", "Nb", "Si", "Si", "Nb", "Nb", "Si", "Si", "Si", "Si", "Si", "Si", "Si", "Si", "Si", "Si", "Si", "Si", "Si", "Si", "Si", "Si", "Si", "Si", "Si", "Si", "Si", "Si", "Si", "Si", "Si", "Si", "Si", "Si", "Si", "Si", "Si", "Si", "Si", "Si", "Si", "Si", "Si", "Si", "Si", "Si", "Si", "Si", "Nb", "Si", "Si", "Si", "Si", "Si", "Nb", "Nb", "Nb", "Nb", "Nb", "Nb", "Sn", "Sn", "Nb", "Nb", "Nb", "Nb", "Nb", "Nb", "Sn", "Sn", "Nb", "Nb", "Nb", "Nb", "Nb", "Nb"], "cartesian_positions_angstrom": [[-0.423, 3.969, -14.922], [-4.315, 1.207, -14.75], [-7.15, 1.266, -14.021], [-5.397, 3.938, -13.601], [-2.25, 2.56, -13.077], [-2.266, -0.142, -13.037], [-7.412, 5.228, -12.043], [-7.409, 2.737, -11.984], [-5.064, 1.208, -11.78], [-3.892, 3.734, -11.48], [-2.377, 1.326, -10.859], [-1.435, 4.078, -10.345], [-6.127, 4.075, -10.161], [-3.838, -0.153, -9.72], [-6.306, 1.382, -9.514], [-0.855, 0.927, -9.077], [-1.823, 2.628, -7.705], [-3.825, 4.038, -7.735], [-5.79, 2.707, -7.661], [-0.033, 4.148, -7.87], [-5.781, 1.343, -5.758], [-1.926, 1.359, -5.739], [-3.84, -0.017, -5.79], [-0.013, -0.018, -5.832], [-3.846, 4.08, -3.846], [0.0, 4.08, -3.846], [-1.923, 2.72, -3.846], [-5.77, 2.72, -3.846], [-1.923, 1.36, -1.923], [-5.77, 1.36, -1.923], [0.0, 0.0, -1.923], [-3.846, 0.0, -1.923], [0.0, 4.08, 0.0], [-3.846, 4.08, 0.0], [-5.77, 2.72, 0.0], [-1.923, 2.72, 0.0], [-5.77, 1.36, 1.923], [-1.923, 1.36, 1.923], [-3.846, 0.0, 1.923], [0.0, 0.0, 1.923], [-3.846, 4.08, 3.846], [0.0, 4.08, 3.846], [-1.923, 2.72, 3.846], [-5.77, 2.72, 3.846], [-1.885, 1.342, 5.774], [-5.768, 1.38, 5.804], [0.034, 0.008, 5.772], [-3.842, 0.022, 5.731], [-3.833, 3.998, 7.54], [-1.85, 2.764, 7.637], [-5.792, 2.719, 7.751], [-7.664, 4.186, 7.727], [-3.748, 5.333, 9.384], [-2.067, 1.484, 9.642], [-5.577, 1.387, 9.753], [-0.158, 3.05, 10.016], [-7.566, 0.288, 10.314], [-2.851, 4.205, 11.201], [-3.875, 2.043, 11.288], [-5.583, 4.45, 12.141], [-1.333, 1.833, 12.154], [-6.28, 1.747, 12.365], [-0.642, 4.476, 12.498], [-3.426, 0.45, 13.387], [-3.47, 3.196, 13.546], [-6.387, 4.504, 14.523], [-0.478, 1.813, 14.52], [-5.356, 1.767, 15.314], [-1.512, 4.523, 15.358], [-2.502, 1.784, 16.189], [-4.349, 4.495, 16.211], [-7.242, 0.409, 17.182], [-7.252, 3.127, 17.187], [-4.351, 1.78, 18.114], [-2.487, 4.48, 18.141], [-1.506, 1.764, 18.98], [-5.33, 4.491, 18.992], [-6.375, 1.758, 19.808], [-0.529, 4.479, 19.861], [-3.394, 0.406, 20.805], [-3.396, 3.13, 20.799], [-0.586, 1.759, 21.797], [-6.37, 4.501, 21.743]]}}, {"contact_face": "(210)", "contact_strains_percent": [2.5, -2.7], "area_angstrom2": 62.8, "formula": "Nb33Si75Sn9", "electron_barrier_eV": 0.26, "hole_barrier_eV": 0.86, "interface_energy_J_per_m2": 0.38, "rough_electron_barriers_at_the_semiconductors_upper_and_lower_faces_from_the_field_in_its_middle_eV": [0.15, 0.36], "depth_of_the_deepest_atom_whose_bonding_differs_from_the_bulks_angstrom": 3.9, "k_mesh": [6, 2, 1], "largest_force_eV_per_angstrom": 0.072, "relaxation_settled": true, "thickest_mixed_layer_angstrom": 2.5, "contact_atoms": 42, "contact_atoms_over_3.6_angstrom_from_the_semiconductors": 20, "structure_from_the_learned_potential": {"lattice_angstrom": [[0.0, 5.44, 0.0], [-11.539, 0.0, 0.0], [4.103, -1.765, 35.307]], "species": ["Sn", "Nb", "Sn", "Nb", "Nb", "Nb", "Nb", "Nb", "Si", "Si", "Nb", "Si", "Si", "Nb", "Si", "Si", "Si", "Si", "Si", "Si", "Si", "Si", "Si", "Si", "Si", "Si", "Si", "Si", "Si", "Si", "Si", "Si", "Si", "Si", "Si", "Si", "Si", "Si", "Si", "Si", "Si", "Si", "Si", "Si", "Si", "Si", "Si", "Si", "Si", "Si", "Si", "Si", "Si", "Si", "Si", "Si", "Si", "Si", "Si", "Si", "Si", "Si", "Si", "Si", "Si", "Si", "Si", "Si", "Si", "Si", "Si", "Si", "Si", "Si", "Si", "Si", "Si", "Si", "Si", "Nb", "Nb", "Si", "Si", "Si", "Si", "Si", "Nb", "Nb", "Nb", "Nb", "Si", "Sn", "Nb", "Sn", "Nb", "Sn", "Nb", "Nb", "Nb", "Nb", "Nb", "Sn", "Nb", "Nb", "Nb", "Nb", "Sn", "Nb", "Nb", "Sn", "Nb", "Nb", "Nb", "Nb", "Sn", "Nb", "Nb"], "cartesian_positions_angstrom": [[-6.342, 0.251, -14.767], [-11.155, 0.271, -14.278], [-9.89, 2.912, -13.926], [-1.238, 3.201, -13.63], [-4.09, 1.719, -13.578], [-7.066, 2.981, -13.417], [-3.967, 4.427, -13.276], [-8.768, 0.244, -13.268], [-1.834, 0.536, -12.887], [-10.869, 4.437, -11.834], [-6.18, 0.244, -11.753], [-2.534, 2.634, -11.592], [-5.335, 2.908, -11.507], [-11.383, 1.704, -11.591], [-8.468, 1.842, -11.384], [-8.306, 4.149, -11.3], [-3.86, 5.233, -10.028], [-1.988, 1.311, -9.716], [-11.481, 5.393, -9.662], [-5.574, 1.419, -9.557], [-7.67, 0.013, -9.46], [-9.624, 1.379, -9.38], [-3.842, 4.104, -7.871], [-1.964, 2.673, -7.763], [-0.05, 4.065, -7.718], [-5.719, 2.713, -7.634], [-7.633, 4.068, -7.593], [-9.609, 2.809, -7.588], [-1.941, 1.376, -5.788], [-9.628, 1.354, -5.747], [-5.726, 1.336, -5.741], [-0.03, 0.009, -5.787], [-7.674, 0.027, -5.728], [-3.823, -0.04, -5.838], [0.0, 4.08, -3.846], [-7.693, 4.08, -3.846], [-3.846, 4.08, -3.846], [-9.616, 2.72, -3.846], [-5.77, 2.72, -3.846], [-1.923, 2.72, -3.846], [-9.616, 1.36, -1.923], [-5.77, 1.36, -1.923], [-1.923, 1.36, -1.923], [-7.693, 0.0, -1.923], [-3.846, 0.0, -1.923], [0.0, 0.0, -1.923], [-7.693, 4.08, 0.0], [-3.846, 4.08, 0.0], [0.0, 4.08, 0.0], [-5.77, 2.72, 0.0], [-1.923, 2.72, 0.0], [-9.616, 2.72, 0.0], [-5.77, 1.36, 1.923], [-1.923, 1.36, 1.923], [-9.616, 1.36, 1.923], [-3.846, 0.0, 1.923], [0.0, 0.0, 1.923], [-7.693, 0.0, 1.923], [-3.846, 4.08, 3.846], [0.0, 4.08, 3.846], [-7.693, 4.08, 3.846], [-1.923, 2.72, 3.846], [-9.616, 2.72, 3.846], [-5.77, 2.72, 3.846], [-1.926, 1.33, 5.752], [-9.617, 1.361, 5.779], [-5.778, 1.365, 5.774], [0.012, -0.004, 5.81], [-7.691, 0.032, 5.736], [-3.86, 0.001, 5.745], [-9.614, 2.743, 7.672], [-7.729, 4.117, 7.626], [-1.883, 2.621, 7.682], [-5.85, 2.708, 7.704], [-3.908, 4.026, 7.6], [-11.586, 4.183, 7.808], [-4.298, 0.071, 9.353], [-8.586, 2.057, 9.763], [-7.817, -0.136, 9.637], [-11.162, 2.609, 9.832], [-2.291, 4.047, 9.855], [-6.048, 1.566, 9.801], [-2.008, 1.283, 9.696], [-11.428, 5.392, 10.038], [-4.846, 3.733, 10.838], [-9.148, 3.894, 11.278], [-9.71, 1.175, 11.903], [-6.892, 2.591, 12.045], [-3.87, 1.315, 11.679], [-6.849, 5.296, 12.024], [-2.525, 4.044, 12.293], [-1.069, 1.411, 12.307], [-11.505, 4.073, 12.449], [-4.774, 4.028, 13.572], [-9.216, 3.959, 13.833], [-8.043, 1.232, 14.421], [-2.358, 2.654, 14.53], [-5.135, 1.297, 14.443], [-2.331, 5.408, 14.504], [-10.91, 1.267, 14.5], [-7.023, 3.957, 15.158], [-11.556, 3.995, 15.611], [-4.601, 3.993, 16.372], [-0.555, 1.277, 16.858], [-9.27, 5.379, 16.829], [-9.26, 2.614, 16.828], [-3.452, 1.276, 16.884], [-6.368, 1.271, 16.852], [-2.3, 3.998, 17.517], [-6.948, 3.992, 18.073], [-11.571, 4.018, 18.674], [-7.548, 1.275, 19.146], [-4.563, 5.306, 19.196], [-4.589, 2.621, 19.233], [-10.45, 1.325, 19.301], [-1.799, 1.24, 19.363], [-9.299, 4.055, 19.818]]}, "structure_relaxed_in_r2scan": {"lattice_angstrom": [[0.0, 5.44, 0.0], [-11.539, 0.0, 0.0], [4.085, -1.753, 35.268]], "species": ["Sn", "Nb", "Sn", "Nb", "Nb", "Nb", "Nb", "Nb", "Si", "Si", "Nb", "Si", "Si", "Nb", "Si", "Si", "Si", "Si", "Si", "Si", "Si", "Si", "Si", "Si", "Si", "Si", "Si", "Si", "Si", "Si", "Si", "Si", "Si", "Si", "Si", "Si", "Si", "Si", "Si", "Si", "Si", "Si", "Si", "Si", "Si", "Si", "Si", "Si", "Si", "Si", "Si", "Si", "Si", "Si", "Si", "Si", "Si", "Si", "Si", "Si", "Si", "Si", "Si", "Si", "Si", "Si", "Si", "Si", "Si", "Si", "Si", "Si", "Si", "Si", "Si", "Si", "Si", "Si", "Si", "Nb", "Nb", "Si", "Si", "Si", "Si", "Si", "Nb", "Nb", "Nb", "Nb", "Si", "Sn", "Nb", "Sn", "Nb", "Sn", "Nb", "Nb", "Nb", "Nb", "Nb", "Sn", "Nb", "Nb", "Nb", "Nb", "Sn", "Nb", "Nb", "Sn", "Nb", "Nb", "Nb", "Nb", "Sn", "Nb", "Nb"], "cartesian_positions_angstrom": [[-6.347, 0.216, -14.761], [-11.142, 0.251, -14.267], [-9.893, 2.901, -13.914], [-1.208, 3.183, -13.628], [-4.107, 1.713, -13.58], [-7.072, 2.958, -13.392], [-3.976, 4.442, -13.324], [-8.781, 0.224, -13.254], [-1.833, 0.554, -12.905], [-10.862, 4.416, -11.801], [-6.187, 0.215, -11.706], [-2.579, 2.643, -11.603], [-5.336, 2.923, -11.49], [-11.359, 1.673, -11.596], [-8.454, 1.817, -11.374], [-8.316, 4.122, -11.286], [-3.813, 5.217, -10.028], [-1.993, 1.333, -9.728], [-11.492, 5.395, -9.661], [-5.503, 1.436, -9.575], [-7.641, -0.006, -9.464], [-9.6, 1.345, -9.374], [-3.847, 4.11, -7.855], [-1.974, 2.675, -7.765], [-0.06, 4.068, -7.716], [-5.72, 2.704, -7.632], [-7.631, 4.06, -7.598], [-9.612, 2.81, -7.603], [-1.944, 1.375, -5.789], [-9.63, 1.358, -5.756], [-5.728, 1.334, -5.739], [-0.029, 0.01, -5.787], [-7.675, 0.024, -5.733], [-3.828, -0.04, -5.831], [0.0, 4.08, -3.846], [-7.693, 4.08, -3.846], [-3.846, 4.08, -3.846], [-9.616, 2.72, -3.846], [-5.77, 2.72, -3.846], [-1.923, 2.72, -3.846], [-9.616, 1.36, -1.923], [-5.77, 1.36, -1.923], [-1.923, 1.36, -1.923], [-7.693, 0.0, -1.923], [-3.846, 0.0, -1.923], [0.0, 0.0, -1.923], [-7.693, 4.08, 0.0], [-3.846, 4.08, 0.0], [0.0, 4.08, 0.0], [-5.77, 2.72, 0.0], [-1.923, 2.72, 0.0], [-9.616, 2.72, 0.0], [-5.77, 1.36, 1.923], [-1.923, 1.36, 1.923], [-9.616, 1.36, 1.923], [-3.846, 0.0, 1.923], [0.0, 0.0, 1.923], [-7.693, 0.0, 1.923], [-3.846, 4.08, 3.846], [0.0, 4.08, 3.846], [-7.693, 4.08, 3.846], [-1.923, 2.72, 3.846], [-9.616, 2.72, 3.846], [-5.77, 2.72, 3.846], [-1.91, 1.342, 5.747], [-9.622, 1.366, 5.788], [-5.769, 1.373, 5.779], [0.009, -0.01, 5.807], [-7.686, 0.034, 5.741], [-3.845, 0.021, 5.731], [-9.617, 2.738, 7.696], [-7.73, 4.114, 7.639], [-1.882, 2.588, 7.71], [-5.812, 2.736, 7.701], [-3.891, 4.068, 7.591], [-11.616, 4.218, 7.834], [-4.343, 0.046, 9.396], [-8.547, 2.088, 9.772], [-7.879, -0.145, 9.674], [-11.192, 2.594, 9.82], [-2.261, 4.088, 9.801], [-6.065, 1.598, 9.8], [-1.995, 1.3, 9.73], [-11.451, 5.399, 10.067], [-4.854, 3.684, 10.813], [-9.173, 3.894, 11.278], [-9.712, 1.149, 11.861], [-6.896, 2.601, 12.052], [-3.843, 1.338, 11.696], [-6.832, 5.314, 12.042], [-2.507, 3.949, 12.26], [-1.044, 1.385, 12.323], [-11.509, 4.059, 12.465], [-4.756, 4.042, 13.539], [-9.236, 3.958, 13.844], [-8.038, 1.239, 14.427], [-2.368, 2.625, 14.517], [-5.138, 1.306, 14.398], [-2.339, 5.383, 14.492], [-10.891, 1.242, 14.498], [-7.005, 3.961, 15.132], [-11.562, 3.975, 15.622], [-4.609, 3.953, 16.34], [-0.582, 1.268, 16.829], [-9.273, 5.373, 16.811], [-9.249, 2.604, 16.81], [-3.475, 1.244, 16.865], [-6.37, 1.264, 16.838], [-2.298, 3.972, 17.487], [-6.943, 3.992, 18.044], [-11.586, 4.022, 18.654], [-7.577, 1.27, 19.143], [-4.555, 5.291, 19.2], [-4.599, 2.602, 19.215], [-10.457, 1.337, 19.267], [-1.8, 1.212, 19.334], [-9.31, 4.067, 19.772]]}}], "notes_on_the_results": {"notes": ["the chemical potentials given are in the middle of the range that the two crystals allow; the search could add or remove atoms at those, as if from a reservoir, and the interface energy includes what that gained; had the two crystals been their only source, with pure elements left over, the same cells would give about 0.4 J/m², or less if those elements reacted in turn", "in all of its cells the two crystals have mixed, so the interface isn't abrupt: the barrier there is that of the mixed layer found, and not of the contact's own crystal and face, and the interface energy includes the heat of that reaction, as far as this thin cell and short search let it go"]}, "run_times": ["structure search with the learned potential PET-MAD, 4 runs (83 to 175 atoms): 557 to 1,155 s each on 16 vCPUs (AMD EPYC).", "r²SCAN relaxation in our DFT code, 2 runs (83 to 117 atoms): 112 to 128 s each on 16 vCPUs (AMD EPYC, Intel Xeon).", "r²SCAN single point in our DFT code (83 atoms): 192 s on 16 vCPUs (AMD EPYC).", "r²SCAN single point in our DFT code (117 atoms): 63 s on 16 vCPUs (AMD EPYC)."]}